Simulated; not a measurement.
{"formula": "C12H8F3N3O", "space_group": "P-1", "property": "refractive index and optical absorption", "method": {"name": "r²SCAN+rVV10 by independent particles, moved to HSE06's gap, without excitons, local fields, phonons or spin–orbit coupling", "program": "dft", "known_error": "In our tests on three crystals of molecules or rare-gas atoms the refractive index was 6 to 9% too high, partly because their relaxed cells are denser than the measured ones."}, "notes": ["Local fields, which are strong in a molecule or a molecular ion, would lower the index most along its bonds, and can halve the birefringence, though they hardly changed a carbonate's.", "The onsets rest on HSE06's gap, which is too narrow in such crystals, and leave out excitons, which lower a real edge and so take back much of that error, or reverse it. In our two tests, that gap lay 0.3 and 0.4 eV above the measured edge of absorption.", "Coordinates of k are in the reciprocal axes of the conventional cell.", "The remaining notes are on the crystal's structure and ground state.", "In a crystal of molecules, the gap in r²SCAN+rVV10 was typically 35 to 45% narrower than by G₀W₀ in our tests."], "values": {"refractive_index_at_long_wavelengths": 1.79, "electronic_permittivity": 3.22, "refractive_index_at_589_nm": 1.86, "refractive_index_at_589_nm_by_polarisation": {"at 22° from b": 1.51, "at 17° from a": 1.91, "at 33° from c": 2.09}, "birefringence_at_long_wavelengths": 0.491, "birefringence_at_589_nm": 0.578, "abbe_number": 17, "onset_of_direct_absorption_at_1_per_μm_eV": 3.77, "onset_above_band_gap_eV": 0.06, "onset_of_direct_absorption_at_10_per_μm_eV": 3.91, "direct_absorption_at_589_nm_per_μm": 0, "efficiency_of_an_ideal_solar_cell_0.5_μm_thick_by_direct_absorption_percent": 0.3}, "structure": {"cell": {"a": 5.845, "b": 7.312, "c": 13.097, "alpha": 79.22, "beta": 86.43, "gamma": 68.96}, "sites": [["C", "2i", 0.0092, 0.01, 0.2089], ["C", "2i", 0.0216, 0.5259, 0.2248], ["C", "2i", 0.0795, 0.908, 0.3089], ["C", "2i", 0.0984, 0.1164, 0.6187], ["C", "2i", 0.1771, 0.5928, 0.6396], ["C", "2i", 0.1789, 0.7047, 0.5319], ["C", "2i", 0.1964, 0.3938, 0.8324], ["C", "2i", 0.2366, 0.9092, 0.8198], ["C", "2i", 0.3078, 0.8117, 0.9296], ["C", "2i", 0.346, 0.0326, 0.6476], ["C", "2i", 0.3945, 0.5117, 0.6968], ["C", "2i", 0.4142, 0.93, 0.7472], ["H", "2i", 0.1485, 0.0224, 0.1525], ["H", "2i", 0.18, 0.2534, 0.4754], ["H", "2i", 0.1887, 0.544, 0.1916], ["H", "2i", 0.2016, 0.3136, 0.9112], ["H", "2i", 0.2706, 0.8436, 0.3301], ["H", "2i", 0.3935, 0.1357, 0.2319], ["H", "2i", 0.4835, 0.051, 0.5914], ["H", "2i", 0.4394, 0.4704, 0.3374], ["O", "2i", 0.3664, 0.7287, 0.4953], ["N", "2i", 0.0316, 0.4261, 0.3215], ["N", "2i", 0.0416, 0.2244, 0.5181], ["N", "2i", 0.405, 0.4117, 0.7936], ["F", "2i", 0.1655, 0.7087, 0.9731], ["F", "2i", 0.2865, 0.9479, 0.9908], ["F", "2i", 0.4579, 0.3137, 0.0614]], "relaxed_in": "r²SCAN+rVV10", "starting_structure": "a measured one from the Crystallography Open Database"}, "ground_state": {"method": "r²SCAN+rVV10", "program": "dft", "energy_above_hull_meV_per_atom": 288, "magnetic_order": "none"}, "notes_on_the_results": {"notes": ["Every transition is moved up by 0.85 eV, which makes the least direct gap 3.74 eV, as in HSE06. The band gap in HSE06 is 3.71 eV, and without phonons nothing is absorbed between the two.", "The transition across r²SCAN+rVV10's least direct gap, at the zone-boundary point k = (0, 0, 0.5), is forbidden or nearly so: its Kane energy 2|p|²/m is under 0.01 eV. The first transition at that point whose mean Kane energy is 1 eV or more lies 0.99 eV higher.", "Some polarisation reaches 1 per μm at 3.76 eV, and at 4.54 eV all of them do, a spread of 0.78 eV. The first polarisation lies at 34° from c and the last at 5° from b, 74° apart. In between, the strongest absorption falls back to 0.01 per μm, at 4.34 eV.", "Up to 11 eV, the mean ε₂, smoothed by 0.1 eV, has 8 peaks, of which the lowest in energy and the most prominent are 2.8 at 4.0 eV, 3.6 at 4.8 eV, 3.3 at 5.5 eV and 3.4 at 6.3 eV.", "The remaining notes are on the crystal's structure and ground state.", "Its volume ends 5% smaller than in the measured structure from which it began. The calculation leaves out thermal and zero-point expansion."]}, "run_times": {"this_property": ["HSE06 single point with band energies (54 atoms, 24 k-points, bands at 5 k-points): 62 s on 32 vCPUs (Intel Xeon).", "r²SCAN+rVV10 single point with independent-particle optics (54 atoms, 40 k-points, 20-point k-mesh for the optics, 225 bands, k·p interpolation between the k-points): 55 s on 16 vCPUs (Intel Xeon).", "r²SCAN+rVV10 single point with independent-particle optics (54 atoms, 40 k-points, 1 k-point for the optics, 75 empty bands): 35 s on 16 vCPUs (Intel Xeon).", "Together these used 57 vCPU-minutes."]}}